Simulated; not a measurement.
{"formula": "NiRuTeO6", "space_group": "P-31c", "property": "band gap", "method": {"name": "HSE06, without phonons or spin–orbit coupling", "program": "dft", "known_error": "In our tests on 44 magnetic insulators of 3d metals, HSE06 missed the measured gap, mostly an edge of absorption, by 0.7 eV on average, and was usually too wide."}, "notes": ["The least direct gap is taken within one spin.", "HSE06's band edges were sought on its k-mesh, at points where the ground state's bands lie at or near their edges, and where its own levels pointed to a narrower gap. So a place that symmetry doesn't fix is usually taken from those bands, and is only rough.", "HSE06 with spin–orbit coupling isn't set up here for magnets.", "Spin–orbit coupling, which is left out, may change this gap.", "An atomic sphere holds only a third to three quarters of a 4d or 5d ion's spin.", "Coordinates of k are in the reciprocal axes of the conventional cell.", "The remaining notes are on the crystal's structure and ground state.", "The magnetic orders were compared without spin–orbit coupling, which is strong on Ru, and can change which is lowest.", "r²SCAN+U can choose the wrong magnetic order, or give one to a crystal that really has none."], "caution": "Some of these results are doubtful; see the notes after them.", "structure": {"cell": {"a": 5.115, "c": 8.743}, "sites": [["Ni", "2b", 0, 0, 0], ["Ru", "2c", "1/3", "2/3", 0.25], ["Te", "2d", "2/3", "1/3", 0.25], ["O", "12i", 0.0032, 0.3498, 0.6309]], "relaxed_in": "r²SCAN+U (U = 2.4 eV on Ni)", "starting_structure": "a calculated one from the Alexandria database"}, "values": {"band_gap_eV": 1.08, "gap_type": "indirect, but nearly direct", "valence_top_at": "near k = (0.2, 0.2, 0)", "conduction_bottom_at": "Γ", "least_direct_gap_eV": 1.1, "least_direct_gap_at": "Γ", "band_gap_with_spin_orbit_eV": null, "sizes_of_the_largest_moments_within_atomic_spheres_μB": {"Ni": 1.75, "Ru": 1.17}}, "ground_state": {"method": "r²SCAN+U", "program": "dft", "energy_above_hull_meV_per_atom": 73, "band_gap_eV": 0.0, "band_gap_with_spin_orbit_eV": 0.0, "magnetic_order": "ferrimagnetic"}, "notes_on_the_results": {"notes": ["Those differ slightly, which adds to the error of any difference between the runs, and can by itself fail a check.", "Both edges belong to the spin of the positive moments.", "HSE06's state is the lower of two that were found with the d or f orbitals filled differently, by 26 meV per atom.", "HSE06 can hold up moments and open a false gap in a compound of a 4d or 5d metal that is really a metal, as many ruthenates and molybdates are.", "The structure was relaxed as a metal's, since r²SCAN+U leaves it no gap.", "The remaining notes are on the crystal's structure and ground state.", "The Ru ions lie on a symmetry axis and, by a rough count from the net moment, may have their d level partly filled, and no run started from a Jahn–Teller distortion that alternates from ion to ion. So r²SCAN+U could have missed a gap that needs such a distortion, or an order of the orbitals or charges.", "The crystal comes out as a metal with its U, which suits insulators: a U favours moments, and an order of charges or orbitals that would open a gap can be missed."]}, "run_times": {"this_property": ["HSE06 single point with band energies (18 atoms, 75 k-points, bands at 11 k-points, spin-polarised): 8.2 min on 16 vCPUs (AMD EPYC).", "PBEsol+U single point (18 atoms, 18 k-points, spin-polarised): 11 s on 4 vCPUs (AMD EPYC).", "PBEsol+U search for the lowest filling of the orbitals (18 atoms, 18 k-points, spin-polarised, light settings): 2.4 min on 4 vCPUs (AMD EPYC).", "PBEsol+U single point, 5 runs (18 atoms, 18 k-points, spin-polarised): 9 to 16 s each on 4 vCPUs (AMD EPYC), summing to 61 s.", "HSE06 single point with band energies, 2 runs (18 atoms, 75 k-points, spin-polarised): 95 s (bands at 11 k-points) and 2.0 min (bands at 9 k-points) on 16 vCPUs (AMD EPYC).", "Together these used 3.4 vCPU-hours."]}}